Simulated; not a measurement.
{"formula": "SrHI", "space_group": "P4/nmm", "property": "dielectric response", "method": {"name": "r²SCAN perturbation theory for the field, and r²SCAN+rVV10 finite displacements for the vibrations, at 0 K", "program": "dft", "known_error": "In our tests against measurements, in r²SCAN, electronic permittivities of main-group and closed-shell compounds were typically 4% too high (65 crystals), and static ones under 20 were 4% off (85, mostly measured at room temperature)."}, "notes": ["The indices and the reflectance, at normal incidence, hold well below the gap and above the vibrations, and the polarisability is by Clausius and Mossotti's relation.", "Tensors have x along a and y in the plane of a and b, and a Born tensor is that of the atom at its site's listed position, with a row for each direction of the field.", "The listed frequencies are harmonic, at Γ and transverse, with each degenerate set given once. Stability away from Γ wasn't calculated.", "The values leave out spin–orbit coupling.", "The remaining notes are on the crystal's structure and ground state.", "The gap in r²SCAN+rVV10 is typically 20 to 30% too narrow, by our tests.", "With spin–orbit coupling a gap in r²SCAN+rVV10 is usually too narrow, so it needn't be nearer the real one than the gap without."], "structure": {"origin_choice": 2, "cell": {"a": 4.303, "c": 8.381}, "sites": [["Sr", "2c", 0.25, 0.25, 0.1551], ["H", "2a", 0.75, 0.25, 0], ["I", "2c", 0.25, 0.25, 0.6678]], "relaxed_in": "r²SCAN+rVV10", "starting_structure": "a calculated one from the Materials Project"}, "values": {"static_permittivity": 8.11, "electronic_permittivity": 4.04, "ionic_permittivity": 4.06, "refractive_index": 2.01, "principal_refractive_indices": [2.011, 2.011, 2.011], "birefringence": 0.0, "reflectance_below_the_gap": 0.113, "electronic_polarisability_Å3_per_formula_unit": 9.33, "static_permittivity_tensor": [[7.81, 0, 0], [0, 7.81, 0], [0, 0, 8.7]], "electronic_permittivity_tensor": [[4.05, 0, 0], [0, 4.05, 0], [0, 0, 4.04]], "born_charges_e": [{"site": "Sr", "mean": 2.29, "tensor": [[2.35, 0, 0], [0, 2.35, 0], [0, 0, 2.17]]}, {"site": "H", "mean": -1.05}, {"site": "I", "mean": -1.24, "tensor": [[-1.3, 0, 0], [0, -1.3, 0], [0, 0, -1.13]]}], "infrared_active_frequencies_cm-1": [82, 101, 759, 909], "permittivity_that_each_adds": [1.27, 1.68, 0.83, 0.29], "other_optical_frequencies_cm-1": [65, 68, 126, 134, 821, 863], "highest_polar_longitudinal_frequency_cm-1": 1001}, "ground_state": {"method": "r²SCAN+rVV10", "program": "dft", "energy_above_hull_meV_per_atom": 0, "magnetic_order": "none"}, "notes_on_the_results": {"notes": ["Of the 4.06 that the ions add to the mean permittivity, 1.68 comes from the vibration at 101 cm⁻¹ (kinetic energy 59% Sr and 41% I), 1.27 from that at 82 cm⁻¹ (59% Sr and 41% I) and 0.83 from that at 759 cm⁻¹ (99% H). The polar vibrations' mean frequency, weighted by what each adds and taken over inverse squares, is 107 cm⁻¹.", "The lowest optical vibration's kinetic energy is 85% I and 15% Sr, and the highest one's 99% H.", "The structure's symmetry forbids piezoelectricity."]}, "run_times": {"this_property": ["r²SCAN+rVV10 finite-difference Γ-point phonons with their ground state (6 atoms, 64 k-points): 35 s on 16 vCPUs (Intel Xeon).", "r²SCAN DFPT permittivity and Born charges with their ground state (6 atoms, 64 k-points, further k-points of its own for the field's response): 19 s on 4 vCPUs (AMD EPYC).", "Together these used 11 vCPU-minutes."]}}